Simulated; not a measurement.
{"material": "amorphous W₄₅Al₂₅Hf₁₅Si₁₅", "nominal_atomic_percent": {"Al": 25.0, "Hf": 15.0, "Si": 15.0, "W": 45.0}, "how_its_cells_were_made": "The learned potential PET-MAD-S 1.6 cooled 6 melts of about 100 atoms (starting temperature 3100 to 3400 K) at 34 to 37 K/ps, with its pressure corrected to DFT's, to 45% of their starting temperature, and then to 300 K in a few ps. VASP, in r²SCAN at one k-point, without spin, then relaxed each glass's atoms and volume at 0 K. So fast a quench leaves more disorder than a real glass has, and the composition may really crystallise or unmix.", "cell": "Number 1 of 6. One cell's values scatter about the glass's.", "atoms_in_the_cell": {"Al": 24, "Hf": 15, "Si": 15, "W": 44}, "structure": {"method": "A learned potential's quench, relaxed in r²SCAN by VASP.", "cubic_cell_side_angstrom": 11.694, "positions_angstrom": {"Al": [[4.83, 2.02, 10.63], [0.48, 9.17, 2.34], [5.37, 11.21, 3.11], [7.2, 8.42, 6.59], [9.7, 3.06, 6.41], [6.46, 11.59, 11.25], [8.69, 3.01, 8.85], [1.9, 1.14, 6.0], [4.9, 7.22, 1.2], [3.4, 4.38, 6.55], [3.37, 3.96, 9.64], [5.79, 6.07, 6.1], [8.0, 4.15, 4.56], [11.63, 1.9, 11.41], [4.26, 1.04, 4.82], [6.93, 7.43, 2.56], [3.63, 6.14, 4.1], [2.22, 6.98, 1.9], [4.95, 8.99, 7.74], [1.64, 2.97, 8.04], [11.17, 1.7, 8.71], [4.04, 4.92, 1.62], [6.77, 4.96, 0.99], [6.61, 7.31, 8.96]], "Hf": [[0.35, 8.01, 6.91], [2.94, 10.3, 6.29], [10.97, 4.95, 7.9], [6.3, 11.16, 6.34], [0.66, 1.7, 3.35], [9.77, 4.86, 11.22], [4.25, 1.73, 7.64], [2.35, 8.73, 8.95], [5.43, 2.48, 1.92], [9.07, 0.78, 10.76], [4.93, 8.88, 10.69], [2.23, 3.1, 0.79], [5.04, 8.55, 4.39], [9.54, 9.76, 6.37], [9.32, 7.52, 9.14]], "Si": [[9.66, 6.98, 6.56], [2.72, 10.57, 10.85], [0.21, 6.77, 9.82], [8.62, 0.16, 5.11], [3.08, 1.36, 2.58], [0.37, 10.11, 5.16], [0.96, 4.39, 3.25], [3.03, 7.56, 6.51], [9.79, 10.33, 9.14], [6.69, 1.15, 8.87], [7.65, 5.2, 9.76], [0.6, 5.73, 0.38], [10.64, 10.29, 0.66], [2.26, 11.6, 8.46], [10.32, 1.16, 1.65]], "W": [[0.76, 4.1, 10.24], [1.22, 8.66, 11.54], [10.97, 0.76, 5.82], [8.91, 5.76, 2.29], [7.27, 2.24, 6.55], [10.42, 10.95, 3.38], [1.84, 5.76, 8.09], [10.56, 8.1, 4.34], [6.98, 1.53, 3.96], [2.5, 10.78, 3.52], [7.66, 9.79, 3.94], [3.17, 3.56, 3.93], [8.08, 6.9, 4.68], [8.34, 9.66, 11.29], [5.92, 5.21, 3.47], [10.45, 7.67, 0.13], [2.81, 6.33, 10.97], [9.62, 2.14, 3.88], [10.98, 3.69, 1.63], [11.35, 6.49, 2.45], [10.44, 5.14, 4.84], [7.26, 2.93, 11.05], [5.32, 5.6, 10.68], [4.11, 0.04, 0.73], [8.14, 11.65, 1.92], [4.23, 6.4, 8.49], [0.3, 11.16, 10.29], [2.26, 1.43, 10.29], [2.01, 8.25, 4.28], [0.49, 3.29, 5.7], [8.1, 5.11, 7.18], [4.62, 11.2, 9.2], [3.34, 9.4, 1.55], [6.33, 9.52, 1.38], [5.85, 4.2, 8.23], [7.29, 10.15, 8.87], [5.41, 3.42, 5.21], [1.28, 5.84, 5.26], [7.57, 7.23, 11.63], [1.24, 11.56, 1.19], [0.13, 10.76, 7.65], [8.31, 3.0, 1.72], [9.19, 8.69, 2.13], [8.92, 0.56, 7.66]]}}, "density": {"method": "The volume that VASP's r²SCAN gave after the learned potential's quench.", "known_error": "Against 31 measured amorphous metals it was 3% high on average, and its root-mean-square error in a change was 9%.", "g_per_cm3": 12.3}, "resistivity": {"method": "Calculated by the Kubo–Greenwood formula, in r²SCAN without spin, by our plane-wave PAW DFT code, at 500 eV on a shifted 3×3×3 mesh. The formula's delta function is broadened to a half-width of 0.1 eV at 1/e of its height. The conductivity is averaged over the axes. The structure is VASP's relaxed one, with no thermal motion, so the temperature enters only by the Fermi function. Spin–orbit coupling, localisation beyond the cell, and a real sample's impurities, voids and surfaces are left out.", "known_error": "It narrowly missed our bar on 93 measured amorphous metals with under 40% of Mn, Fe and Co. It was about 10% low on average, and the root-mean-square error of the logarithm was 26% (32% among films), against 53% for one constant. By a split made afterwards, the 71 that are based on transition metals give 21% against 28%, with 83% of clearly different pairs in the right order, where our bar is 85%. All ten that measure over 300 µΩ cm came out at 0.4 to 0.7 of that. Only one of the 93 held nitrogen, and none was a boride or phosphide of an early transition metal.", "cautions": ["Some of these results are doubtful; see the notes after them."], "at_300_k_microohm_cm": 208.0, "at_other_broadenings_microohm_cm": {"0.05 eV": 206.0, "0.2 eV": 203.0, "0.4 eV": 193.0}, "notes_on_the_results": {"cautions": ["In this cell, Bragg reflections are stronger than in most of our glasses, and such partial order can lower the resistivity.", "In this cell, the program found no broadening at which the conductivity is level at 300 K.", "The ten checked alloys that were calculated at over 200 µΩ cm came out at 0.5 to 1.4 of their measured values, and mostly too low."]}}, "density_of_states": {"method": "Our sums over the same levels, in r²SCAN without spin, by our plane-wave PAW DFT code, each broadened by exp(−x²/s²) with s = 0.15 eV, and counting both spins.", "known_error": "It wasn't checked against measurements. A measured Sommerfeld coefficient is larger than the bare one, by the electrons' coupling to vibrations and spins.", "at_the_fermi_level_per_ev_and_atom": 0.49}, "run_times": ["r²SCAN ground state and Kubo–Greenwood sums in our DFT code (98 atoms): 176 s on 16 vCPUs (AMD EPYC)."]}